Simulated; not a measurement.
{"formula": "Ca3Mg3InGa2", "space_group": "P-62m", "property": "optical response and colour of a metal", "method": {"name": "r²SCAN", "program": "dft", "known_error": "In our tests on 21 metals, its reflectance near 633 nm missed the measured one by 4 percentage points in the median, but by 19 to 28 in copper, TiN and AuAl₂, and in an earlier test by 38 in VN."}, "notes": ["The spectrum is that of independent particles, without local fields or spin–orbit coupling. The free electrons' damping isn't calculated, but taken as 0.1 eV. The transitions between bands are smeared by 0.1 eV, and their lifetimes, which would smooth peaks and dips, are left out.", "A reflectance is a flat surface's at normal incidence, and the colour is that of its mirror reflection in daylight. They and ε are means over polarisations. The film is free-standing and has that mean ε, and the sunlight is AM1.5G. The sphere is far smaller than the wavelength, and a value for a range is a mean over photon energy. The dip is the lowest clear local minimum from 390 to 750 nm, and its place is only rough.", "The lowest plasmon is taken as the first energy at which ε₁ rises through zero with an ε₂ under 2, or under 5 if that zero is sharp. The strongest peak of energy loss can lie far higher. Over 8 eV ε₁ often grazes zero, so the plasmon can be many eV wide, and another zero could have counted. Its energy hasn't been tested against measurement."], "values": {"unscreened_plasma_energy_of_free_electrons_eV": 3.97, "least_unscreened_plasma_energy_over_polarisations_eV": 2.83, "polarisation_of_plasmon_and_onset": "along c", "lowest_plasmon_eV": 11.61, "interband_onset_eV": null, "reflectance_percent": {"450 nm": 61, "550 nm": 59, "633 nm": 67, "650 nm": 67}, "permittivity_at_633_nm": {"ε1": -10, "ε2": 21}, "dip_in_reflectance": {"wavelength_nm": 540, "reflectance_percent": 59}, "interband_ε2": {"0.5 eV": 39, "0.75 eV": 21, "1 eV": 16, "1.25 eV": 37, "1.5 eV": 39, "2 eV": 19, "3 eV": 9.1, "5 eV": 2.9}, "plasmonic_quality_−ε1/ε2_at_633_nm": 0.5, "colour_CIELAB": {"L*": 82, "a*": 4, "b*": -1, "C*": 4}, "sunlight_absorbed_by_an_opaque_piece_percent": 36, "daylight_through_a_10_nm_film_percent": 24, "width_of_hyperbolic_range_eV": 0.21, "absorption_of_a_small_sphere_in_water_um2_per_um3": {"400 to 700 nm": 17, "700 to 1350 nm": 4.1}, "mean_interband_ε2_from_800_to_2500_nm": 28}, "structure": {"cell": {"a": 7.941, "c": 4.158}, "sites": [["Ca", "3f", 0.4138, 0, 0], ["Mg", "3g", 0.737, 0, 0.5], ["In", "1a", 0, 0, 0], ["Ga", "2d", "1/3", "2/3", 0.5]], "relaxed_in": "r²SCAN", "starting_structure": "a calculated one from the Open Quantum Materials Database"}, "ground_state": {"method": "r²SCAN", "program": "dft", "energy_above_hull_meV_per_atom": 14, "magnetic_order": "none"}, "notes_on_the_results": {"notes": ["The free electrons' plasma energy is 3.97 eV (2.8 across c and 5.6 along c). The plasmon is given for light polarised along c, where the crystal conducts best. That polarisation's ε₁ first rises through zero at 1.37 eV, but with an ε₂ of 18 that is too damped to count as a plasmon. The lowest zero that is sharp, or has little loss, is the plasmon at 11.61 eV.", "Up to 8 eV, the mean ε₂ of the transitions between bands has a local peak of 37 at 1.4 eV. For light polarised along c, the ε₂ of the transitions between bands is already over 1 at 0.3 eV, the lowest energy that is looked at, so no onset is given. A clear window, in which it stays under 1 just above the plasmon, is looked for only where the plasmon lies under 5 eV.", "At 633 nm, depending on the polarisation, it reflects 66% across c and 70% along c, a contrast of 4 points.", "Between 0.5 and 5 eV, a small sphere of it in water absorbs with its most prominent peak at 4.80 eV, where its cross-section for each volume is 157 μm² per μm³ and ε is −2.4 + 2.4i for the polarisation that absorbs most. The sphere's plasmon needs ε₁ near −3.5 and a small ε₂.", "From 0.89 eV to 1.10 eV the crystal is hyperbolic: ε₁ is negative for one polarisation and positive for another, and in both larger in size than ε₂. The loss matters least at 1.00 eV, where ε is 28 + 21i across c and −30 + 11i along c. Its lower end is set by the positive ε₁, and just beyond it ε is 18 + 18i across c. Its upper end is set by the positive ε₁, and just beyond it ε is 33 + 33i across c."]}, "run_times": {"this_property": ["r²SCAN single point with independent-particle optics (9 atoms, 396 k-points, 129 bands, k·p interpolation between the k-points): 96 s on 4 vCPUs (AMD EPYC)."]}}